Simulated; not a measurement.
{"formula": "Ru2VGa", "space_group": "P4/mmm", "property": "optical response and colour of a metal", "method": {"name": "r²SCAN", "program": "dft", "known_error": "In our tests on 21 metals, its reflectance near 633 nm missed the measured one by 4 percentage points in the median, but by 19 to 28 in copper, TiN and AuAl₂, and in an earlier test by 38 in VN."}, "notes": ["The spectrum is that of independent particles, without local fields or spin–orbit coupling. The free electrons' damping isn't calculated, but taken as 0.1 eV. The transitions between bands are smeared by 0.1 eV, and their lifetimes, which would smooth peaks and dips, are left out.", "A reflectance is a flat surface's at normal incidence, and the colour is that of its mirror reflection in daylight. They and ε are means over polarisations. The film is free-standing and has that mean ε, and the sunlight is AM1.5G. The sphere is far smaller than the wavelength, and a value for a range is a mean over photon energy.", "The lowest plasmon is taken as the first energy at which ε₁ rises through zero with an ε₂ under 2, or under 5 if that zero is sharp. The strongest peak of energy loss can lie far higher. Over 8 eV ε₁ often grazes zero, so the plasmon can be many eV wide, and another zero could have counted. Its energy hasn't been tested against measurement."], "structure": {"cell": {"a": 2.999, "c": 5.949}, "sites": [["Ru", "2g", 0, 0, 0.2436], ["V", "1c", 0.5, 0.5, 0], ["Ga", "1d", 0.5, 0.5, 0.5]], "relaxed_in": "r²SCAN", "starting_structure": "a calculated one from the Open Quantum Materials Database"}, "values": {"unscreened_plasma_energy_of_free_electrons_eV": 4.04, "least_unscreened_plasma_energy_over_polarisations_eV": 2.49, "polarisation_of_plasmon_and_onset": "across c", "lowest_plasmon_eV": 20.21, "interband_onset_eV": null, "reflectance_percent": {"450 nm": 63, "550 nm": 60, "633 nm": 58, "650 nm": 57}, "permittivity_at_633_nm": {"ε1": 27, "ε2": 37}, "interband_ε2": {"0.5 eV": 10, "0.75 eV": 6.5, "1 eV": 20, "1.25 eV": 26, "1.5 eV": 25, "2 eV": 39, "3 eV": 35, "5 eV": 11}, "colour_CIELAB": {"L*": 82, "a*": -1, "b*": -2, "C*": 2}, "sunlight_absorbed_by_an_opaque_piece_percent": 42, "daylight_through_a_10_nm_film_percent": 9, "width_of_hyperbolic_range_eV": 0.11, "absorption_of_a_small_sphere_in_water_um2_per_um3": {"400 to 700 nm": 6.2, "700 to 1350 nm": 2.4}, "mean_interband_ε2_from_800_to_2500_nm": 18}, "ground_state": {"method": "r²SCAN", "program": "dft", "energy_above_hull_meV_per_atom": 65, "magnetic_order": "none"}, "notes_on_the_results": {"notes": ["The free electrons' plasma energy is 4.04 eV (4.6 across c and 2.5 along c). The plasmon is given for light polarised across c, where the crystal conducts best. That polarisation's ε₁ first rises through zero at 0.70 eV, but with an ε₂ of 12 that is too damped to count as a plasmon. The lowest zero that is sharp, or has little loss, is the plasmon at 20.21 eV.", "Up to 8 eV, the mean ε₂ of the transitions between bands has a local peak of 42 at 2.2 eV. For light polarised across c, the ε₂ of the transitions between bands is already over 1 at 0.3 eV, the lowest energy that is looked at, so no onset is given. A clear window, in which it stays under 1 just above the plasmon, is looked for only where the plasmon lies under 5 eV.", "At 633 nm, by axis, ε is 16 + 27i across c and 49 + 58i along c. Depending on the polarisation, it reflects 54% across c and 66% along c, a contrast of 12 points.", "Between 0.5 and 5 eV, a small sphere of it in water absorbs with its most prominent peak at 0.68 eV, where its cross-section for each volume is 4.1 μm² per μm³ and ε is −3.1 + 12i for the polarisation that absorbs most. By 5 eV that cross-section has risen further, to 46. The sphere's plasmon needs ε₁ near −3.5 and a small ε₂.", "From 0.51 eV to 0.62 eV the crystal is hyperbolic: ε₁ is negative for one polarisation and positive for another, and in both larger in size than ε₂. The loss matters least at 0.55 eV, where ε is −35 + 22i across c and 13 + 7.4i along c. Its lower end is set by the positive ε₁, and just beyond it ε is 8.3 + 9.3i along c. Its upper end is set by the negative ε₁, and just beyond it ε is −14 + 14i across c.", "The remaining notes are on the crystal's structure and ground state.", "The crystal lies 65 meV per atom above another structure of this formula, one from the Materials Project in space group Fm-3m."]}, "run_times": {"this_property": ["r²SCAN single point with independent-particle optics (4 atoms, 1,000 k-points, 63 bands, k·p interpolation between the k-points): 68 s on 4 vCPUs (Intel Xeon)."]}}